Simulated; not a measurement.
{"formula": "Ag2ZnSnTeS3", "space_group": "Cm", "property": "band gap", "method": {"name": "HSE06, without phonons or spin–orbit coupling, but for the values that name the coupling", "program": "dft", "known_error": "In our tests on 80 compounds of Cu or Ag, HSE06 missed the measured gap by 0.35 eV on average, and was usually too narrow."}, "notes": ["The change that spin–orbit coupling makes to the gap is from HSE06 made self-consistent with it.", "The remaining notes are on the crystal's structure and ground state.", "The ground state's two gaps alone don't show whether spin–orbit coupling has inverted the bands."], "values": {"band_gap_eV": 0.91, "gap_type": "direct", "valence_top_at": "Γ", "conduction_bottom_at": "Γ", "least_direct_gap_eV": 0.91, "band_gap_with_spin_orbit_eV": 0.89, "least_direct_gap_with_spin_orbit_eV": 0.89}, "structure": {"cell": {"a": 8.11, "b": 7.781, "c": 7.404, "beta": 123.28}, "sites": [["Ag", "4b", 0, 0.2048, 0], ["Zn", "2a", 0.4929, 0, 0.458], ["Sn", "2a", 0.9841, 0, 0.4739], ["Te", "2a", 0.3864, 0, 0.7382], ["S", "2a", 0.8362, 0, 0.6823], ["S", "4b", 0.372, 0.2468, 0.2395]], "relaxed_in": "r²SCAN+rVV10", "starting_structure": "a calculated one from the Open Quantum Materials Database"}, "ground_state": {"method": "r²SCAN+rVV10", "program": "dft", "energy_above_hull_meV_per_atom": 80, "band_gap_eV": 0.33, "band_gap_with_spin_orbit_eV": 0.32, "magnetic_order": "none"}, "run_times": {"this_property": ["HSE06 single point with band energies, 3 runs (8 atoms): from 24 s (45 k-points, bands at 3 k-points) to 36 s (75 k-points, bands at 3 k-points) on 16 vCPUs (AMD EPYC), summing to 85 s.", "HSE06 single point, 3 runs (8 atoms): from 49 s (45 k-points) to 59 s (75 k-points) on 16 vCPUs (AMD EPYC), summing to 2.7 min.", "HSE06+SOC single point with band energies (8 atoms, 60 k-points, bands at 1 k-point): 3.4 min on 16 vCPUs (AMD EPYC).", "Together these used 2.0 vCPU-hours."]}}